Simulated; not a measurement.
{"formula": "WP2O7", "space_group": "Pa-3", "property": "a calculation that gave no result", "of": {"calculation": "magnetocrystalline anisotropy", "settings": {"functional": "r2SCAN", "self-consistent": false}}, "method": {"name": "magnetocrystalline anisotropy, for the crystal as relaxed in r²SCAN+U (U = 3 eV on W)", "program": "dft"}, "notes": ["The remaining notes are on the crystal's structure and ground state.", "A real form can lie above another if it is made at high pressure or temperature. DFT can also misrank two forms, as r²SCAN puts rutile above anatase, and hcp Co above bcc.", "The gap in r²SCAN+U may be too narrow, but a U on Mo or W can also open a gap in a crystal that is really a metal.", "The magnetic orders were compared without spin–orbit coupling, which is strong on W, and can change which is lowest.", "r²SCAN+U can choose the wrong magnetic order, or give one to a crystal that really has none."], "structure": {"cell": {"a": 8.292}, "sites": [["W", "4a", 0, 0, 0], ["P", "8c", 0.39, 0.39, 0.39], ["O", "4b", 0.5, 0.5, 0.5], ["O", "24d", 0.0547, 0.7183, 0.4094]], "relaxed_in": "r²SCAN+U (U = 3 eV on W)", "starting_structure": "a calculated one from the Materials Project"}, "ground_state": {"method": "r²SCAN+U", "program": "dft", "energy_above_hull_meV_per_atom": 38, "magnetic_order": "antiferromagnetic"}, "notes_on_the_results": {"notes": ["The anisotropy is not settled, since the spins' response to spin–orbit coupling could not be solved in second variation. Self-consistent runs, which don't need that response, weren't made.", "The remaining notes are on the crystal's structure and ground state.", "The crystal lies 38 meV per atom above another structure of this formula, one from the Materials Project in space group P2_1."]}, "run_times": {"this_calculation": ["r²SCAN single point with force-theorem magnetic anisotropy, stopped by an error (40 atoms, 3×3×3 k-mesh, spin-polarised): 85 s on 16 vCPUs (AMD EPYC).", "r²SCAN single point, 2 runs (40 atoms, spin-polarised): 20 s (3×3×3 k-mesh) and 57 s (32 k-points) on 16 vCPUs (AMD EPYC).", "pymatgen, Ewald sums of magnetic dipoles: 1 s on 4 vCPUs (AMD EPYC).", "Together these used 43 vCPU-minutes."]}}